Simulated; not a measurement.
{"formula": "TaRh6Pt5", "space_group": "Cmmm", "property": "plasma frequency and Fermi velocity", "method": {"name": "r²SCAN", "program": "The DFT code and BoltzTraP2 26.3.1", "known_error": "In our tests on 28 metals, its plasma frequencies missed the measured ones by 13% in the median and were mostly too high, most of all in the magnets Fe and FeSn, at 1.7 and 2.6 times the measured."}, "notes": ["BoltzTraP2 interpolated the bands from 3474 irreducible k-points. The sums over the Fermi surface are at 300 K, without spin–orbit coupling. The plasma frequency is Drude's, unscreened. All electrons are taken to have one mean free path λ, which isn't calculated. Correlations that make electrons heavier are left out."], "structure": {"cell": {"a": 3.892, "b": 11.652, "c": 7.737}, "sites": [["Ta", "2a", 0, 0, 0], ["Rh", "4l", 0, 0.5, 0.2443], ["Rh", "8n", 0, 0.1661, 0.2459], ["Pt", "2d", 0, 0, 0.5], ["Pt", "4i", 0, 0.3378, 0], ["Pt", "4j", 0, 0.3364, 0.5]], "relaxed_in": "r²SCAN", "starting_structure": "a calculated one from the Alexandria database"}, "values": {"plasma_frequency_eV": 5.03, "rms_fermi_velocity_1e5_m_per_s": 3.67, "resistivity_times_mean_free_path_1e-16_ohm_m2": 7.91, "lowest_plasma_frequency_eV": 4.39, "highest_plasma_frequency_eV": 5.35, "resistivity_times_mean_free_path_along_best_axis_1e-16_ohm_m2": 6.97, "resistivity_times_mean_free_path_along_worst_axis_1e-16_ohm_m2": 9.75}, "ground_state": {"method": "r²SCAN", "program": "dft", "energy_above_hull_meV_per_atom": 26, "magnetic_order": "none"}, "notes_on_the_results": {"notes": ["The plasma frequency is 5.35 eV along a, 5.30 along b and 4.39 along c, with a root mean square of 5.03. On their own k-mesh, these sums have 1.05 states per eV and atom at the Fermi level.", "The resistivity times λ is 6.97 × 10⁻¹⁶ Ω m² along a, 7.51 along b and 9.75 along c, with a harmonic mean of 7.91."]}, "run_times": {"this_property": ["r²SCAN single point with band energies, 13 runs (12 atoms, 240 k-points): from 11 s (bands at 81 k-points) to 51 s (bands at 868 k-points) on 16 vCPUs, summing to 5.3 min.", "BoltzTraP2, band interpolation and Boltzmann transport, 4 runs (12 atoms, 11 bands): from 3 s (204 irreducible k-points) to 11 s (1,326 irreducible k-points) on 4 vCPUs (AMD EPYC), summing to 23 s.", "BoltzTraP2, band interpolation and Boltzmann transport (12 atoms, 11 bands, 3,474 irreducible k-points): 39 s on 32 vCPUs (Intel Xeon).", "Together these used 1.8 vCPU-hours."]}}